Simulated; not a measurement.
{"formula": "Rb6Si10O23", "space_group": "Amm2", "property": "refractive index and optical absorption", "method": {"name": "r²SCAN by independent particles, moved to HSE06's gap, without excitons, local fields, phonons or spin–orbit coupling", "program": "dft", "known_error": "In our tests on 54 crystals with direct gaps over 1.2 eV, it missed the refractive index measured below the gap by 3% on average, while Abbe numbers were about a quarter too high, and absorption near the edge was often only half the measured."}, "notes": ["The onsets share the error of HSE06's gap. In our tests on 19 crystals other than halides to which it gave over 6 eV, HSE06 missed the measured gap, mostly an edge of absorption, by 0.65 eV on average, and was usually too narrow.", "The remaining notes are on the crystal's structure and ground state.", "The gap in r²SCAN is typically 20 to 30% too narrow, by our tests."], "structure": {"cell": {"a": 8.06, "b": 16.308, "c": 9.344}, "sites": [["Rb", "2a", 0, 0, 0], ["Rb", "2b", 0.5, 0, 0.0076], ["Rb", "4d", 0, 0.1215, 0.6356], ["Rb", "4e", 0.5, 0.1189, 0.6487], ["Si", "4c", 0.1997, 0, 0.3559], ["Si", "8f", 0.1906, 0.1955, 0.9734], ["Si", "8f", 0.3119, 0.1731, 0.2745], ["O", "2a", 0, 0, 0.3256], ["O", "4c", 0.2481, 0, 0.5184], ["O", "4d", 0, 0.1872, 0.0346], ["O", "4e", 0.5, 0.1854, 0.3337], ["O", "8f", 0.1906, 0.2147, 0.3906], ["O", "8f", 0.2493, 0.1208, 0.881], ["O", "8f", 0.2705, 0.077, 0.2582], ["O", "8f", 0.2999, 0.2159, 0.1191]], "relaxed_in": "r²SCAN", "starting_structure": "a measured one from the Crystallography Open Database"}, "values": {"refractive_index_at_long_wavelengths": 1.54, "electronic_permittivity": 2.36, "refractive_index_at_589_nm": 1.55, "refractive_index_at_589_nm_by_polarisation": {"along a": 1.54, "along b": 1.55, "along c": 1.55}, "birefringence_at_long_wavelengths": 0.011, "birefringence_at_589_nm": 0.011, "abbe_number": 76, "onset_of_direct_absorption_at_1_per_μm_eV": 6.51, "onset_above_band_gap_eV": 0.34, "onset_of_direct_absorption_at_10_per_μm_eV": 8.3, "direct_absorption_at_589_nm_per_μm": 0, "efficiency_of_an_ideal_solar_cell_0.5_μm_thick_by_direct_absorption_percent": 0.0}, "ground_state": {"method": "r²SCAN", "program": "dft", "energy_above_hull_meV_per_atom": 0, "magnetic_order": "none"}, "notes_on_the_results": {"notes": ["Every transition is moved up by 1.05 eV, which makes the least direct gap 6.27 eV, as in HSE06. The band gap in HSE06 is 6.17 eV, and without phonons nothing is absorbed between the two.", "The transition across r²SCAN's least direct gap, at Γ, is forbidden or nearly so: its Kane energy 2|p|²/m is under 0.01 eV. The first transition at that point whose mean Kane energy is 1 eV or more lies 1.52 eV higher.", "Some polarisation reaches 1 per μm at 6.45 eV, and at 6.59 eV all of them do, a spread of 0.15 eV. By axis, it is first reached at 6.45 eV along a, 6.52 eV along b and 6.59 eV along c."]}, "run_times": {"this_property": ["HSE06 single point with band energies (39 atoms, 8 k-points, bands at 2 k-points): 36 s on 16 vCPUs (AMD EPYC).", "r²SCAN single point with independent-particle optics, 2 runs (39 atoms, 36 k-points): 31 s (1 k-point for the optics, 78 empty bands) and 5.1 min (126 empty bands) on 16 vCPUs (AMD EPYC).", "Together these used 99 vCPU-minutes."]}}